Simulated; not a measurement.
{"formula": "Mn2TaO5", "space_group": "Cmcm", "property": "magnetic ground state among collinear orders", "method": {"name": "r²SCAN+U (U = 1.7 eV on Mn)", "program": "dft", "known_error": "On oxides and halides with a U in our tests, it told rightly whether a magnet has a net moment or is an antiferromagnet in 158 of 184, missed measured ordered moments by 0.3 μB on average, and gave an order to 10 of 11 that really have none. Its competing phases and elements may have used any of our builds. Put on one zero, their energies agreed within 0.13 meV per atom in nine of ten, but about one magnetic run in fifty ended in another state."}, "notes": ["The moments are spins alone, and a site's is that within a sphere whose radius is about 0.4 of its atom's shortest bond.", "A label such as O1 counts that element's sites, in the structure's order.", "The values with spin–orbit coupling rest on a further run, with no atom moved and the spins started along c. All the others leave it out.", "The polarisation is averaged over about 0.1 eV."], "caution": "Some of these results are doubtful; see the notes after them.", "structure": {"cell": {"a": 3.813, "b": 10.196, "c": 10.484}, "sites": [["Mn", "8f", 0, 0.1443, 0.0547], ["Ta", "4c", 0, 0.8346, 0.25], ["O", "4c", 0, 0.2838, 0.25], ["O", "8f", 0, 0.0349, 0.623], ["O", "8f", 0, 0.292, 0.5842]], "relaxed_in": "r²SCAN+U (U = 1.7 eV on Mn)", "starting_structure": "a calculated one from the Alexandria database"}, "values": {"magnetic_order": "ferromagnetic", "kind_of_order_is_decided_in_this_method": false, "net_moment_μB_per_formula_unit": 9.0, "magnetisation_T": 1.03, "site_moments_μB": {"Mn": 3.78, "Ta": 0.04, "O1": 0.04}, "spin_polarisation_at_fermi_level_percent": 100, "whole_band_gap_of_the_insulating_spin_eV": 4.76, "with_spin_orbit": {"sizes_of_spin_moments_μB": {"Mn": 3.78}, "net_spin_moment_μB_per_formula_unit": 9.0}, "without_it_on_the_same_k_points": {"sizes_of_spin_moments_μB": {"Mn": 3.78}, "net_spin_moment_μB_per_formula_unit": 9.0}, "list_of_orders": [{"order": "parallel spins", "energy_meV_per_magnetic_atom": 0}, {"order": "spins opposed in none of the Mn–Mn pairs at 3.10 Å, none at 3.16 Å, none at 3.81 Å, all at 4.10 Å and none at 7.34 Å", "energy_meV_per_magnetic_atom": 6.1}, {"order": "spins opposed in half of the Mn–Mn pairs at 3.10 Å, none at 3.16 Å, all at 3.81 Å, none at 4.10 Å and all at 7.34 Å", "energy_meV_per_magnetic_atom": 24}, {"order": "spins opposed in half of the Mn–Mn pairs at 3.10 Å, none at 3.16 Å, all at 3.81 Å, none at 4.10 Å and none at 7.34 Å", "energy_meV_per_magnetic_atom": 24}, {"order": "spins opposed in all of the Mn–Mn pairs at 3.10 Å, none at 3.16 Å, none at 3.81 Å, all at 4.10 Å and none at 7.34 Å", "energy_meV_per_magnetic_atom": 34}]}, "ground_state": {"method": "r²SCAN+U", "program": "dft", "energy_above_hull_meV_per_atom": 88}, "notes_on_the_results": {"notes": ["By their coarse meshes of k-points, the list's energies can be several meV off.", "This is the lowest state found from 14 collinear starts. The list's distances and energies, per Mn, are from rougher runs with fewer k-points, on the structure relaxed from parallel spins. With the two compared states relaxed and with the full k-points, the best other state lies 6.8 meV per Mn higher. The list leaves out further states, from +27 up.", "The electrons with a U may settle in several states, and this is the lowest that a search found in this cell.", "It is a half-metal, with its gap in the minority spin.", "The crystal comes out as a metal with its U, which suits insulators: a U favours moments, and an order of charges or orbitals that would open a gap can be missed."]}}